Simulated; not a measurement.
{"formula": "CaTa2O6", "space_group": "Pnma", "property": "barrier to an ion's migration", "of": {"ion": "Ca", "charge": 2, "mechanism": "interstitial", "path": "the easiest that leads in all three directions"}, "method": {"name": "r²SCAN in a supercell, on paths from nudged elastic bands in the learned potential PET-MAD", "program": "The DFT code, with UPET 0.3.1 and ASE 3.30 for the paths", "known_error": "For insulators' own interstitials we have compared only four barriers with measurements, and plain r²SCAN was 0.2 to 0.4 eV too low for F in three fluorites, and 0.06 for Ag in AgBr; the highest of those barriers is about 1.0 eV."}, "notes": ["The barrier is the least energy, above the lowest form of one isolated interstitial, at which the hops that were found join into one network in three directions. The energy to make the interstitial, its binding to other defects, and zero-point motion are left out.", "The supercell has 72 atoms and repeats every 9.2 Å, with the crystal's lattice held. The interstitial is made by adding Ca²⁺, against a uniform background charge, so no polaron goes with it.", "The potential's own figures, the hops' lengths and the size corrections come from structures that the learned potential PET-MAD relaxed and DFT didn't. The potential was trained on r²SCAN, and has no notion of charge.", "Each energy has its own size correction, for the strain between the defect and its periodic copies, which the potential finds in a cell of 288 atoms.", "The search follows a limited number of forms and hops, and can miss a lower path.", "Fixed settings of the search for hops, unless a run says otherwise: BFGS relaxes the defect's forms to 0.015 eV/Å or for 150 steps, whichever comes first. Each hop is first relaxed halfway along, in up to 5 of the roomiest ways past the atoms in between. Only hops that may bear on a barrier, and a few more, get a band, by one of those ways. Another way gets one only if its middle lies below that band's top, so a lower way can be missed. A band starts with 5 to 9 images between its ends, and has springs of 1 eV/Å² and the improved tangent. FIRE moves it to 0.3 eV/Å or for 25 steps, and then, with its top image climbing and looser limits for the others, to 0.04 eV/Å or for 80 steps. A band that passes a resting place is split there. A top image that hasn't settled is then moved on its own, by BFGS. A hop is given up if its ends relax to other places, if over 0.12 eV/Å is left on its top image, or if an atom jumps over 2.2 Å between images. In a larger cell BFGS relaxes each form and saddle to 0.01 eV/Å or for 110 steps, with a saddle kept from moving along its unstable mode, or along its band if none is found. It counts as lost there if its fastest atom's distance to one of its 4 nearest neighbours changes by over 0.3 Å. Any band still running 120 minutes into the search is stopped, and so is any relaxation at 180 minutes.", "Fixed settings of the denser bands in PET-MAD: up to 12 hops that still have no saddle, and may decide the easiest path or the barrier that was asked for, get such bands from two starts, and keep the lower. Those have 7 to 35 images between their ends, whatever number the run has set, and springs of 5 eV/Å². FIRE moves them whole for up to 250 steps, and only then do their top images climb, by BFGS. They are given up 220 minutes into the search, and in this potential the search's other two limits on time are 180 minutes longer than usual.", "Fixed settings of DFT's correction of a hop: it takes up to 10 quasi-Newton steps, which start from the potential's force constants and move no atom over 0.2 Å. They end once the next is predicted to change the energy by under 0.02 eV, or 0.06 after the last that is allowed, and that change is added. A saddle whose first forces reach 0.15 eV/Å (rms) is also tested by a step off it, if any step is left.", "The values leave out spin–orbit coupling.", "The remaining notes are on the crystal's structure and ground state.", "In a wide-gap oxide of Ti, V, Nb, Ta, Mo or W, the gap in r²SCAN is typically 0 to 15% below the measured edge of absorption, by our tests."], "caution": "Some of these results are doubtful; see the notes after them.", "values": {"barrier_in_all_three_directions_eV": 4.69, "hops_calculated_in_DFT": [{"between": "two like interstitial sites", "atoms_move_in_step": false, "atoms_move_by_Å": [4.0, 2.39], "saddle_above_the_lowest_form_eV": 3.97}, {"between": "two like interstitial sites", "atoms_move_by_Å": [4.4, 2.39], "saddle_above_the_lowest_form_eV": 4.69}, {"between": "two like interstitial sites", "atoms_move_by_Å": [4.07, 2.39], "saddle_above_the_lowest_form_eV": 5.19}], "neighbours_of_the_ion_that_moves_farthest": {"at_the_limiting_saddle": "4 O at 2.03 to 2.18 Å, 2 more O at 2.76 Å and 4 Ta at 2.87 Å", "nearest_other_atom_there": "Ca at 3.20 Å", "nearest_O_there_had_they_not_moved": "1.48 to 2.38 Å", "nearest_O_when_it_is_on_its_lattice_site": "8 at 2.41 to 2.54 Å"}, "size_correction_in_the_barrier_eV": 0.04, "by_the_learned_potential_alone": {"barrier_in_all_three_directions_eV": 4.56, "energies_along_the_limiting_hop_without_size_correction_eV": [0.0, 0.41, 1.19, 2.02, 2.87, 3.77, 4.52, 1.55, 0.0], "limiting_hop_bows_by_Å": 0.5}}, "structure": {"cell": {"a": 11.095, "b": 7.505, "c": 5.362}, "sites": [["Ca", "4c", 0.0418, 0.25, 0.0417], ["Ta", "8d", 0.1412, 0.5056, 0.5378], ["O", "4c", 0.1448, 0.25, 0.4479], ["O", "4c", 0.378, 0.25, 0.1629], ["O", "8d", 0.024, 0.5406, 0.2711], ["O", "8d", 0.2123, 0.061, 0.8702]], "relaxed_in": "r²SCAN", "starting_structure": "a measured one from the Crystallography Open Database"}, "ground_state": {"method": "r²SCAN", "program": "dft", "energy_above_hull_meV_per_atom": 0, "magnetic_order": "none"}, "notes_on_the_results": {"notes": ["As the potential relaxes it, without DFT, the interstitial is at (0.16, 0.75, 0.09), with 8 O at 2.28 to 2.54 Å, 6 Ta at 3.03 to 3.50 Å and 1 Ca at 2.85 Å.", "On the potential's interstitial and saddle, r²SCAN found forces of 0.13 eV/Å (rms). Relaxing them in r²SCAN moved atoms by up to 0.03 Å. That took 1 step for the interstitial and 1 step for the saddle.", "Of 13 candidate hops, the potential has a finished band for 11. The search dropped 1 of the 13 beforehand, for lying over about 5 eV halfway or for sliding to another resting place. With no correction for the cell's size, it has the limiting hop's top at 4.52 eV. The lowest hop that this calculation left to the potential is one in which 2 atoms move, but not in step, by 4.07 and 4.00 Å, with its top at 6.69 eV. Those with no finished band include one in which 2 atoms move, by 5.17 and 2.39 Å, whose roughly relaxed middle lies at 4.63 eV (though its saddle is probably over 5.15).", "The easiest path, which crosses the crystal along b, takes 3.97 eV, by a calculation that rests partly on structures which only the potential relaxed.", "The potential's own barrier is rough, as any over 3 eV is, since a potential learns few cells that are so squeezed.", "In the supercell the potential has 3.77 eV for the saddle that limits its own easiest path, and on the same structures, with no atom moved, a second potential, PET-OMat, has 3.80 eV."]}, "run_times": {"this_property": ["The learned potential PET-MAD, relaxations and nudged elastic bands for an interstitial's hops, then single points of the smaller cell in PET-OMat (73 atoms, at least 11 paths, minima and saddles relaxed again with 289 atoms): 2.8 h on 16 vCPUs (AMD EPYC).", "The learned potential PET-MAD, finite-difference Hessian to precondition DFT's steps, 4 runs (73 atoms): 68 to 86 s each on 4 vCPUs (AMD EPYC), summing to 5.2 min.", "r²SCAN single point, 10 runs (73 atoms, 1 k-point, charged cell): 17 to 21 s each on 4 vCPUs (AMD EPYC), summing to 3.0 min.", "Together these used 45 vCPU-hours."]}}